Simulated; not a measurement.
{"formula": "ScMgZrCu", "space_group": "P4mm", "property": "electric field gradients and quadrupole couplings", "method": {"name": "r²SCAN", "program": "dft", "known_error": "In our tests on 74 crystals, none a known magnet or with a U, 83 quadrupole couplings lay typically 10% from the measured ones, but small ones can be far off, and in four salts with nearly degenerate d orbitals Fe's Mössbauer splittings were mostly 1.6 to 3 times too large."}, "notes": ["The gradients are for atoms at rest. Vzz is the tensor's principal value of largest size. A coupling is the size of eQVzz/h, for the isotope's tabulated quadrupole moment Q (Stone, IAEA, INDC(NDS)-0833, 2021).", "The gradients are those of the magnetic state, whose order, uneven filling of the orbitals or slight distortion can give a site a gradient or an asymmetry that the structure's symmetry forbids. Where it makes a site's atoms differ, the largest is given. An NQR line leaves out the hyperfine field of that order, which would split it."], "caution": "Some of these results are doubtful; see the notes after them.", "values": {"sites": {"Sc": {"Vzz_1e21_V_per_m2": -0.89, "asymmetry": 0.0, "isotope": "45Sc", "quadrupole_coupling_size_MHz": 4.75, "highest_NQR_line_MHz": 1.02}, "Mg": {"Vzz_1e21_V_per_m2": -0.73, "asymmetry": 0.0, "isotope": "25Mg", "quadrupole_coupling_size_MHz": 3.49, "highest_NQR_line_MHz": 1.05}, "Zr": {"Vzz_1e21_V_per_m2": -1.8, "asymmetry": 0.0, "isotope": "91Zr", "quadrupole_coupling_size_MHz": 7.65, "highest_NQR_line_MHz": 2.29}, "Cu": {"Vzz_1e21_V_per_m2": -1.83, "asymmetry": 0.0, "Vzz_axis": "along c", "isotope": "63Cu", "quadrupole_coupling_size_MHz": 9.75, "highest_NQR_line_MHz": 4.87}}}, "structure": {"cell": {"a": 3.118, "c": 8.118}, "sites": [["Sc", "1a", 0, 0, 0], ["Mg", "1a", 0, 0, 0.4138], ["Zr", "1b", 0.5, 0.5, 0.7162], ["Cu", "1b", 0.5, 0.5, 0.2095]], "relaxed_in": "r²SCAN", "starting_structure": "a calculated one from the Alexandria database"}, "ground_state": {"method": "r²SCAN", "program": "dft", "energy_above_hull_meV_per_atom": 90, "magnetic_order": "ferromagnetic", "kind_of_order_is_decided_in_this_method": false}, "notes_on_the_results": {"notes": ["By Löwdin's projections, Cu's d orbitals hold 9.78 electrons, and dxy + dx²−y² − (dxz + dyz)/2 − dz² is −0.01, with z along the axis of Vzz. These counts move charge from anions to cations, so they compare only between sites with like neighbours, and to about 0.03 electron. A positive imbalance makes Vzz more positive, but uneven p orbitals, which aren't counted, often outweigh it.", "At Sc, Mg and Zr, a coarser mesh of k-points may change the gradient by up to a quarter, or by 0.04 × 10²¹ V/m² where it is small.", "The remaining notes are on the crystal's structure and ground state.", "The magnetic order is undecided, since the lowest states are too close to rank with confidence. DFT often gives a metal weak moments that the real one lacks, so this one's may not be real."]}, "run_times": {"this_property": ["r²SCAN single point with electric field gradients, 2 runs (4 atoms, spin-polarised): 65 s (4,732 k-points) and 1.9 min (12,500 k-points) on 16 vCPUs (AMD EPYC).", "r²SCAN single point (4 atoms, 2,700 k-points, spin-polarised): 2.0 min on 4 vCPUs (AMD EPYC).", "Together these used 57 vCPU-minutes."]}}